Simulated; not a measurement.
{"material": "Pm-3m NdZn(100) on Pnma IrSi(011)", "family": "joints between two conductors", "design": {"substrate": "IrSi", "film": "NdZn", "fit": 1}, "method": "One abrupt interface between two stoichiometric slabs in vacuum, at 0 K, with the film strained to the substrate. Indices are on the axes of each space group's standard setting. Each crystal was relaxed beforehand in r²SCAN+rVV10 in VASP. The learned potential PET-MAD ranked its faces and endings, and with D3 chose the arrangement, and but for magnetic metals and some other magnets set the film's thinning and inner displacements and each slab's far face, which DFT holds as they are. r²SCAN+rVV10 in our DFT code (PAW, 480 eV, dipole correction) relaxed up to 6 Å on each side of the interface, and the same atoms of each slab alone, for up to three pairs of endings. The values are those of the pair with the highest work of separation less the cost of its two cuts, which is the potential's less what the bare slabs gain in DFT.", "check_against_measurements": {"summary": "The works were compared with published values for 30 pairs. The 6 pairs of solid elements, whose values rest on estimated surface energies, were 0.27 J/m² off (root mean square), but the 24 of a metal on a carbide, nitride or boride, mostly measured as liquid drops and then raised by 28% (the median by which the solid metals' calculated surface energies exceed their liquids' measured surface tensions), were 1.3 J/m² too high on average, and their differences hardly beat predicting none (1.15 against 1.26 J/m²). The work functions of 41 faces, nearly all of elements, were 0.31 eV off, and 0.11 eV too low on average. Works between other compounds, and the distance, are unchecked. About a fifth of the library was added after this comparison: most of its magnets, ordered alloys and semimetals, every crystal of over 24 atoms, and those with Pr, Nd or a noble gas.", "properties": {"work of separation": {"bar": "missed, with an error in a change of 1.18 J/m², against a bar of 0.45 and 1.44 for predicting no change", "least_change_taken_as_resolved": "1.45 J/m²"}, "contact potential": {"bar": "missed, with an error in a change of 0.41 eV, against a bar of 0.30 and 0.82 for predicting no change", "least_change_taken_as_resolved": "0.45 eV"}}}, "warnings": ["The 4f electrons of Nd are held in the core, as for a trivalent atom, by pslibrary's PAW files with an added f projector that was set by agreement with VASP.", "Nothing tests how far the two crystals would react in time, or whether this interface could be grown. Other faces, endings or oxygen contents can give very different values."], "caution": "Some of these results are doubtful; see the notes after them.", "substrate": {"formula": "IrSi", "space_group": "Pnma", "lattice_lengths_A": [5.529, 3.248, 6.244], "face": "(011)", "cells_in_the_ending": 1, "outer_planes_before_relaxing": "Si₂, Ir₄ at 0.9 Å, Si₂ at 1.8 Å, Si₂ at 2.9 Å", "on_the_relaxed_bare_face": "each element's outermost atom lies at a depth of 0.0 Å for Si and 0.6 Å for Ir", "bare_work_function_eV": 4.9}, "film": {"formula": "NdZn", "space_group": "Pm-3m", "lattice_lengths_A": [3.652, 3.652, 3.652], "face": "(100)", "cells_in_the_ending": 1, "outer_planes_before_relaxing": "Nd, Zn at 1.8 Å", "on_the_relaxed_bare_face": "each element's outermost atom lies at a depth of 0.0 Å for Nd and 1.7 Å for Zn", "note": "The lattice lengths are the unstrained crystal's, and the bare levels the strained film's.", "bare_work_function_eV": 3.11}, "fit": "6 cells of NdZn(100) on 2 of IrSi(011), with [010] along [01-1], in 77.8 Å² and 112 atoms; the film is strained by +0.9% and −3.6% in the plane and +2.2% along its normal", "values": {"work_of_separation_J_per_m2": 3.43, "shortest_distance_across_A": 2.86, "contact_potential_eV": -1.79}, "standard_errors": {}, "definitions": {"work_of_separation_J_per_m2": "The energy to part the interface into two relaxed slabs, with the film still strained.", "shortest_distance_across_A": "The shortest distance between an atom of the substrate and one of the film.", "contact_potential_eV": "The film's work function less the substrate's, on the bare faces that join."}, "search": ["the learned potential PET-MAD, with D3's dispersion, relaxed 32 placings of 2 pairs of endings, and has a work of separation of 3.29 J/m² for this one", "IrSi ends, before relaxing and in one cell of its face, in Si₂, Ir₄ at 0.9 Å, Si₂ at 1.8 Å, Si₂ at 2.9 Å", "NdZn ends, before relaxing and in one cell of its face, in Nd, Zn at 1.8 Å", "the potential has no spin, and was given La in place of Nd"], "other_endings": ["in the same DFT with NdZn ending in Zn, Nd at 1.8 Å, which ranks 0.36 J/m² behind: contact potential −0.80 eV and work of separation 3.07 J/m², with a bare work function of 4.10 eV for NdZn and Zn–Si nearest across (its joined cell's furthest atom, of Zn, moved 1.83 Å; less sure, for a rearranged joined cell and a slab that may have changed form)"], "bonding": "shortest distance across 2.86 Å (Nd–Si, the film's atom first); contacts within 1.17 times their covalent radii and 0.7 Å of both atoms' shortest: Nd–Si 18.0 per nm² at 2.86–3.46 Å, Nd–Ir 16.7 per nm² at 2.97–3.55 Å", "structure": {"cell_A": [[0.0, 7.038, 0.0], [-11.058, 0.0, 0.0], [0.0, 0.0, 40.32]], "symbols": "Si Si Ir Ir Ir Ir Si Si Si Si Ir Ir Ir Ir Si Si Si Si Ir Ir Ir Ir Si Si Si Si Ir Ir Ir Ir Si Si Si Si Ir Ir Ir Ir Si Si Si Si Ir Ir Ir Ir Si Si Si Si Ir Ir Ir Ir Si Si Si Si Ir Ir Ir Ir Si Si Zn Nd Zn Nd Zn Nd Zn Nd Zn Nd Zn Nd Zn Nd Zn Nd Zn Nd Zn Nd Zn Nd Zn Nd Zn Nd Zn Nd Zn Nd Zn Nd Zn Nd Zn Nd Zn Nd Zn Nd Zn Nd Zn Nd Zn Nd Zn Nd", "substrate_atoms": 64, "positions_from_the_learned_potential_A": [[-3.74, 1.01, 7.39], [-4.55, 4.54, 7.4], [-2.74, 3.06, 8.02], [-0.02, 6.58, 8.03], [-2.84, 6.02, 8.25], [-5.45, 2.5, 8.24], [-1.72, 1.03, 8.9], [-1.05, 4.55, 8.9], [-3.8, 2.49, 10.04], [-4.5, 6.01, 10.05], [-2.77, 4.5, 10.84], [-11.06, 0.98, 10.84], [-2.75, 0.5, 11.03], [-5.55, 4.02, 11.03], [-1.78, 2.51, 11.85], [-0.99, 6.04, 11.85], [-3.8, 3.99, 12.92], [-4.51, 0.47, 12.92], [-2.77, 6.01, 13.69], [-0.01, 2.49, 13.69], [-2.78, 1.99, 14.0], [-5.52, 5.52, 14.0], [-1.74, 4.04, 14.64], [-1.05, 0.5, 14.75], [-3.77, 5.52, 15.82], [-4.51, 1.99, 15.83], [-2.72, 0.47, 16.76], [-0.06, 3.96, 16.39], [-2.79, 3.5, 16.76], [-5.49, 7.01, 16.8], [-1.7, 5.48, 17.56], [-0.95, 2.01, 17.51], [-9.27, 1.01, 7.39], [-10.08, 4.54, 7.4], [-8.27, 3.06, 8.02], [-5.55, 6.58, 8.03], [-8.37, 6.02, 8.25], [-10.98, 2.5, 8.24], [-7.25, 1.03, 8.9], [-6.58, 4.55, 8.9], [-9.33, 2.49, 10.04], [-10.03, 6.01, 10.05], [-8.3, 4.5, 10.84], [-5.53, 0.98, 10.84], [-8.28, 0.5, 11.03], [-0.02, 4.02, 11.03], [-7.3, 2.51, 11.85], [-6.52, 6.04, 11.85], [-9.31, 3.99, 12.92], [-10.03, 0.47, 12.92], [-8.29, 6.02, 13.7], [-5.53, 2.49, 13.71], [-8.3, 2.03, 13.97], [-11.05, 5.56, 13.94], [-7.25, 4.03, 14.74], [-6.56, 0.52, 14.7], [-9.3, 5.44, 15.83], [-10.03, 1.91, 15.83], [-8.23, 0.44, 16.49], [-5.56, 4.01, 16.74], [-8.34, 3.41, 16.78], [-11.0, 6.94, 16.8], [-7.36, 5.49, 17.55], [-6.53, 1.99, 17.54], [-9.53, 5.71, 32.93], [-0.32, 3.95, 31.14], [-9.54, 5.72, 29.2], [-0.33, 3.96, 27.25], [-9.54, 5.72, 25.39], [-0.33, 4.04, 23.53], [-9.46, 5.7, 21.64], [-10.76, 4.08, 19.3], [-5.85, 5.71, 32.93], [-7.69, 3.95, 31.14], [-5.85, 5.72, 29.2], [-7.7, 3.96, 27.25], [-5.86, 5.72, 25.39], [-7.65, 3.96, 23.52], [-6.01, 6.03, 21.58], [-7.33, 3.74, 19.96], [-2.16, 5.71, 32.93], [-4.01, 3.95, 31.14], [-2.16, 5.72, 29.2], [-4.01, 3.96, 27.25], [-2.17, 5.72, 25.39], [-4.22, 3.84, 23.22], [-2.16, 5.15, 21.37], [-4.27, 5.45, 19.06], [-9.53, 2.19, 32.93], [-0.32, 0.43, 31.14], [-9.54, 2.2, 29.2], [-0.33, 0.44, 27.25], [-9.54, 2.2, 25.39], [-0.42, 0.41, 23.47], [-9.71, 2.24, 21.63], [-0.68, 0.27, 19.88], [-5.85, 2.19, 32.93], [-7.69, 0.43, 31.14], [-5.85, 2.2, 29.2], [-7.7, 0.44, 27.25], [-5.86, 2.2, 25.39], [-7.74, 0.51, 23.53], [-5.8, 1.67, 21.53], [-8.12, 0.53, 19.5], [-2.16, 2.19, 32.93], [-4.01, 0.43, 31.14], [-2.16, 2.2, 29.2], [-4.01, 0.44, 27.25], [-2.17, 2.2, 25.39], [-3.71, 0.29, 23.2], [-1.96, 2.55, 21.48], [-3.92, 1.94, 19.06]], "relaxed_positions_A": [[-3.74, 1.01, 7.39], [-4.55, 4.54, 7.4], [-2.74, 3.06, 8.02], [-0.02, 6.58, 8.03], [-2.84, 6.02, 8.25], [-5.45, 2.5, 8.24], [-1.72, 1.03, 8.9], [-1.05, 4.55, 8.9], [-3.8, 2.49, 10.04], [-4.5, 6.01, 10.05], [-2.77, 4.5, 10.84], [-11.06, 0.98, 10.84], [-2.75, 0.5, 11.03], [-5.55, 4.02, 11.03], [-1.78, 2.51, 11.85], [-0.99, 6.04, 11.85], [-3.79, 3.93, 12.9], [-4.51, 0.41, 12.9], [-2.75, 5.97, 13.66], [-0.04, 2.43, 13.68], [-2.79, 1.94, 13.97], [-5.5, 5.46, 13.97], [-1.75, 3.99, 14.63], [-1.06, 0.43, 14.72], [-3.77, 5.39, 15.8], [-4.52, 1.86, 15.8], [-2.71, 0.35, 16.7], [-0.06, 3.84, 16.35], [-2.81, 3.34, 16.67], [-5.48, 6.86, 16.7], [-1.67, 5.33, 17.49], [-0.98, 1.89, 17.48], [-9.27, 1.01, 7.39], [-10.08, 4.54, 7.4], [-8.27, 3.06, 8.02], [-5.55, 6.58, 8.03], [-8.37, 6.02, 8.25], [-10.98, 2.5, 8.24], [-7.25, 1.03, 8.9], [-6.58, 4.55, 8.9], [-9.33, 2.49, 10.04], [-10.03, 6.01, 10.05], [-8.3, 4.5, 10.84], [-5.53, 0.98, 10.84], [-8.28, 0.5, 11.03], [-0.02, 4.02, 11.03], [-7.3, 2.51, 11.85], [-6.52, 6.04, 11.85], [-9.31, 3.92, 12.91], [-10.04, 0.4, 12.9], [-8.26, 5.95, 13.68], [-5.55, 2.45, 13.67], [-8.32, 1.95, 13.93], [-11.03, 5.47, 13.92], [-7.24, 3.95, 14.72], [-6.55, 0.47, 14.65], [-9.3, 5.31, 15.81], [-10.04, 1.79, 15.82], [-8.22, 0.32, 16.38], [-5.57, 3.88, 16.68], [-8.35, 3.29, 16.71], [-11.0, 6.81, 16.71], [-7.32, 5.39, 17.48], [-6.59, 1.84, 17.49], [-9.59, 5.55, 32.62], [-0.38, 3.79, 30.83], [-9.6, 5.55, 28.9], [-0.39, 3.8, 26.95], [-9.6, 5.56, 25.08], [-0.39, 3.82, 23.35], [-9.58, 5.55, 21.51], [-10.9, 3.84, 19.31], [-5.91, 5.55, 32.62], [-7.75, 3.79, 30.83], [-5.91, 5.55, 28.9], [-7.76, 3.8, 26.95], [-5.92, 5.56, 25.08], [-7.78, 3.8, 23.31], [-6.02, 5.94, 21.43], [-7.26, 3.71, 19.8], [-2.22, 5.55, 32.62], [-4.07, 3.79, 30.83], [-2.22, 5.55, 28.9], [-4.07, 3.8, 26.95], [-2.23, 5.56, 25.08], [-4.26, 3.75, 23.09], [-2.17, 5.04, 21.35], [-4.17, 5.38, 18.93], [-9.59, 2.03, 32.62], [-0.38, 0.27, 30.83], [-9.6, 2.03, 28.9], [-0.39, 0.28, 26.95], [-9.6, 2.04, 25.08], [-0.37, 0.28, 23.3], [-9.65, 2.05, 21.5], [-0.87, 0.18, 19.76], [-5.91, 2.03, 32.62], [-7.75, 0.27, 30.83], [-5.91, 2.03, 28.9], [-7.76, 0.28, 26.95], [-5.92, 2.04, 25.08], [-7.77, 0.29, 23.35], [-5.96, 1.56, 21.43], [-8.24, 0.32, 19.38], [-2.22, 2.03, 32.62], [-4.07, 0.27, 30.83], [-2.22, 2.03, 28.9], [-4.07, 0.28, 26.95], [-2.23, 2.04, 25.08], [-3.84, 0.22, 23.07], [-2.11, 2.41, 21.4], [-4.07, 1.85, 18.94]], "largest_force_eV_per_A": 0.069}, "notes_on_the_results": {"warnings": ["The joined cell has rearranged, moving an atom of Nd in NdZn by 1.7 Å, and another search could end elsewhere."]}, "run_times": ["structure search with the learned potential PET-MAD and D3 (112 atoms): 308 s on 16 vCPUs (AMD EPYC).", "r²SCAN+rVV10 relaxation of a slab in our DFT code, 2 runs (64 to 112 atoms): 50 to 344 s each on 16 vCPUs (AMD EPYC).", "r²SCAN+rVV10 single point of a slab in our DFT code, 2 runs (112 atoms): 126 to 150 s each on 60 vCPUs (AMD EPYC).", "r²SCAN+rVV10 single point of a slab in our DFT code (64 atoms): 52 s on 16 vCPUs (AMD EPYC).", "r²SCAN+rVV10 relaxation of a slab in our DFT code, 2 runs (48 atoms): 225 to 257 s each on 16 vCPUs (AMD EPYC).", "r²SCAN+rVV10 single point of a slab in our DFT code, 2 runs (48 atoms): 246 to 287 s each on 16 vCPUs (AMD EPYC).", "r²SCAN+rVV10 relaxation of a slab in our DFT code (112 atoms): 604 s on 16 vCPUs (AMD EPYC)."]}